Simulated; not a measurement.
{"formula": "CuAlTeS", "space_group": "Cc", "property": "point defect", "of": {"defect": "Mg on Al's site"}, "method": {"name": "HSE06 supercell at one k-point, with the atoms held where r²SCAN left them after a search in PBEsol, and corrected for its size", "program": "VASP 6.6.1, with our DFT code for the band gap and the permittivities, and pydefect 0.10.1 for the correction"}, "notes": ["Charges from +1 to −1 were calculated, in a supercell of 48 atoms whose images lie 10.5 Å apart. There, at one mean-value k-point, away from Γ, VASP relaxed eight defect structures with PBEsol, and then, with r²SCAN, the best at each charge that the defect held. A relaxation stops, often at its first step in the second functional, once it is predicted to gain under 4 meV more in the first or 8 meV in the second, and that gain is counted. One that runs out of steps may have up to 50 meV left. The size correction (after Kumagai and Oba) uses a static permittivity of 9.3 to 9.8 by axis.", "Only the nearest neighbours are listed, so longer bonds may be left out.", "The remaining notes are on the crystal's structure and ground state.", "r²SCAN puts Cu's and Ag's filled d levels too high, so such a compound's gap is typically 0.6 to 1.1 eV too narrow, and can close."], "caution": "Some of these results are doubtful; see the notes after them.", "structure": {"cell": {"a": 8.003, "b": 8.001, "c": 6.83, "beta": 124.73}, "sites": [["Cu", "4a", 0, 0.1511, 0], ["Al", "4a", 0.0449, 0.3941, 0.4986], ["Te", "4a", 0.148, 0.121, 0.7497], ["S", "4a", 0.15, 0.3788, 0.249]], "relaxed_in": "r²SCAN", "starting_structure": "a calculated one from the Open Quantum Materials Database"}, "values": {"host_band_gap_eV": 2.48, "stable_charges": [0, -1], "transition_levels": [{"charges": "0/-1", "above_valence_band_eV": null, "below_conduction_band_eV": null}]}, "ground_state": {"method": "r²SCAN", "program": "our DFT code", "energy_above_hull_meV_per_atom": 45, "magnetic_order": "none"}, "notes_on_the_results": {"notes": ["VASP then ran HSE06 on three of the defect's structures and on the perfect cell, with the atoms held. Those are the states that were stable in r²SCAN or might become so, and the hybrid hasn't tested any other charge. The valence-band top is the perfect cell's highest level, moved by r²SCAN's step from its k-point to the true top, and the gap of 2.5 eV is HSE06's by our DFT code. These values leave out spin–orbit coupling, which narrows the ground state's gap by 0.02 eV.", "A carrier is widely spread in the hybrid. In so small a cell its exchange with itself and the size correction then make its level too deep, so that isn't settled. In our tests such acceptors came out 0.15 to 0.35 eV deeper than measured.", "As the Fermi level rises through the gap, the defect's charge goes from 0 to −1. (0/−1) isn't settled, and came out 0.19 eV above the valence-band top and 2.29 eV below the conduction-band bottom. No positive state was found to be stable in the gap (though the crossing (+1/0) lies only 0.13 eV inside the valence band).", "Counting from the valence-band top, the study from r²SCAN's energies, in the same gap, has (0/−1) shallow, about 0.075 eV from the valence-band top by a hydrogen-like model.", "At a charge of −1, it has 2 S at 2.41 Å and 2 Te at 2.74 Å, where Al had 2 S at 2.30 Å and 2 Te at 2.61 Å. At a charge of 0, with one unpaired electron and 43% of the atoms' spin on three Te and two Cu, it has 2 S at 2.42 Å and 2 Te at 2.75 Å, where Al had 2 S at 2.30 Å and 2 Te at 2.61 Å.", "At a charge of 0 a carrier has a wide orbital, which in so small a cell gains up to 0.12 eV too much by exchange with itself, so it may be bound that much less.", "HSE06 often makes so wide a gap too narrow, by a few tenths of an eV or, in the widest, by over 2 eV, so levels may lie further from one edge or both than is given, and one just inside the true gap may be missed."], "on_the_method": {"known_error": "Only two deep acceptors' levels were checked, which were 0.06 and 0.13 eV deeper than measured."}}, "run_times": {"this_property": ["Our DFT code, r²SCAN single point (8 atoms, 60 k-points): 6 s on 4 vCPUs (AMD EPYC 9R45).", "Our DFT code, HSE06 single point with band energies (8 atoms, 60 k-points, bands at 2 k-points): 96 s on 16 vCPUs (Intel Xeon).", "Our DFT code, r²SCAN single point with band energies (8 atoms, 5×5×5 k-mesh, bands at 4 k-points): 8 s on 4 vCPUs (AMD EPYC 9R45).", "Our DFT code, r²SCAN DFPT Γ-point phonons, permittivity and Born charges with their ground state (8 atoms, 80 k-points, 288-point k-mesh for the density and further k-points of its own for the field's response): 86 s on 16 vCPUs (AMD EPYC).", "pydefect, finite-size charge corrections, 10 runs: 2 s each on 4 vCPUs (AMD EPYC), summing to 20 s.", "Its runs, timed or not, include those on the perfect crystal, and the semilocal search for the defect's structures."]}}